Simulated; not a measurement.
{"material": "amorphous Mg₀.₇P₀.₃O₁.₄₅ on 4H-SiC", "family": "amorphous insulators on GaN and silicon carbide", "design": {"channel": "4H-SiC", "host": "Mg", "guest": "P", "share": 0.3, "nitrogen": 0}, "what": "one periodic stack of amorphous Mg₀.₇P₀.₃O₁.₄₅ and 4H-SiC(0001), with two interfaces", "formula": "Mg32C120H24O79P14Si120", "method": "Quenched from the melt with the learned potential PET-MAD, and partly relaxed in r²SCAN with the channel's inner planes held. The barriers use this stack's line-up, HSE06 edges for the channel, and dielectric-dependent PBE0 edges for the vibrating glass. The channel is two mirrored halves, whose backs are capped with hydrogen and face each other across a gap.", "check_against_measurements": {"summary": "Barriers for holes were compared with 18 photoemission values from three groups, mostly of simple oxides on GaN. A change of insulator within one group's values was 0.63 eV off, against 1.03 eV for predicting no change, but among the metal oxides alone it was hardly better than predicting no change. Barriers for electrons failed the same check (1.6 eV off, no better than no change), and oxynitrides, the interface's own dipole and the other properties are unchecked.", "properties": {"barrier for holes": {"bar": "missed, with an error in a change of 0.63 eV, where 0.5 was allowed and predicting no change gives 1.03", "least_change_taken_as_resolved": "0.65 eV"}}, "failed": {"barrier for electrons": "an error in a change of 1.63 eV, against a bar of 0.50 and 1.60 for predicting no change"}}, "known_limit": "Against 12 measured cases on GaN and SiC, ten of this method's conduction edges were within about 0.8 eV, as often high as low. MgO's was about 3 eV too low, and that of an oxide of Al and Ti 1.5 eV too high. So a change in the barrier for electrons between insulators was no better than predicting none.", "caveats": ["By our own rule, a cell is partly crystallised if its cations' strongest Bragg peak is over half a perfect crystal's. Glassy ones have 0.15 to 0.4 of it, and some lie between.", "The hybrid's gaps of these glasses can miss those of real films by about 2 eV either way. Silica's is 9.9 eV against a measured 8.9 (Afanas'ev and Stesmans, 2000), and MgO's barriers on GaN are 2.3 eV for holes and 0.1 for electrons, against a measured 1.2 and 2.8 (Supardan and colleagues, 2019)."], "why_null": "On GaN, this method put the conduction edge about 3 eV too low for MgO, and 1.5 eV too high for an oxide of Al and Ti, so it gives no barrier for electrons for insulators like those.", "quench_ps": 14.1, "partly_crystallised": false, "strongest_bragg_peak_of_the_cations": 0.202, "barriers_ev": {"electrons": null, "holes": 1.778}, "r2scan_gap_at_one_k_point_ev": 2.296, "largest_force_left_ev_angstrom": 0.777, "structure_from_learned_potential": {"lattice_angstrom": [[9.228, 5.328, 0.0], [-9.228, 5.328, 0.0], [0.0, 0.0, 46.421]], "sites_fractional": [["Si", 0.9985, 0.5014, 0.5892], ["Si", 0.163, 0.8455, 0.592], ["Si", 0.9959, 0.9969, 0.5903], ["Si", 0.1661, 0.3338, 0.5885], ["Si", 0.3217, 0.6569, 0.5916], ["Si", 0.3419, 0.1719, 0.5905], ["Si", 0.4957, 0.4963, 0.5923], ["Si", 0.6566, 0.8278, 0.5941], ["Si", 0.5023, 0.0044, 0.5903], ["Si", 0.6656, 0.3318, 0.5892], ["Si", 0.8262, 0.6636, 0.5924], ["Si", 0.8308, 0.167, 0.5881], ["C", 0.1634, 0.673, 0.5779], ["C", 0.334, 0.0005, 0.5768], ["C", 0.1663, 0.166, 0.5776], ["C", 0.3308, 0.4997, 0.5758], ["C", 0.4915, 0.83, 0.5786], ["C", 0.5041, 0.3368, 0.5756], ["C", 0.6619, 0.6663, 0.5777], ["C", 0.8288, 0.9975, 0.5779], ["C", 0.6653, 0.1664, 0.5747], ["C", 0.8321, 0.499, 0.577], ["C", 0.9953, 0.8321, 0.5766], ["C", 0.9985, 0.3337, 0.5756], ["Si", 0.167, 0.6689, 0.5367], ["Si", 0.3335, 0.9996, 0.5365], ["Si", 0.1668, 0.1666, 0.5366], ["Si", 0.3338, 0.5009, 0.536], ["Si", 0.4979, 0.8318, 0.5371], ["Si", 0.5011, 0.3345, 0.536], ["Si", 0.6657, 0.6667, 0.5374], ["Si", 0.8321, 0.9984, 0.5368], ["Si", 0.6659, 0.1666, 0.5352], ["Si", 0.8328, 0.5, 0.5364], ["Si", 0.9989, 0.8328, 0.5365], ["Si", 0.9996, 0.3334, 0.5355], ["C", 0.1667, 0.5, 0.5227], ["C", 0.3333, 0.8333, 0.5227], ["C", 0.1667, 1.0, 0.5227], ["C", 0.3333, 0.3333, 0.5227], ["C", 0.5, 0.6667, 0.5227], ["C", 0.5, 0.1667, 0.5227], ["C", 0.6667, 0.5, 0.5227], ["C", 0.8333, 0.8333, 0.5227], ["C", 0.6667, 1.0, 0.5227], ["C", 0.8333, 0.3333, 0.5227], ["C", 0.0, 0.6667, 0.5227], ["C", 0.0, 0.1667, 0.5227], ["Si", 0.1667, 0.5, 0.4819], ["Si", 0.3333, 0.8333, 0.4819], ["Si", 0.1667, 1.0, 0.4819], ["Si", 0.3333, 0.3333, 0.4819], ["Si", 0.5, 0.6667, 0.4819], ["Si", 0.5, 0.1667, 0.4819], ["Si", 0.6667, 0.5, 0.4819], ["Si", 0.8333, 0.8333, 0.4819], ["Si", 0.6667, 1.0, 0.4819], ["Si", 0.8333, 0.3333, 0.4819], ["Si", 0.0, 0.6667, 0.4819], ["Si", 0.0, 0.1667, 0.4819], ["C", 0.1667, 0.6667, 0.4683], ["C", 0.3333, 0.0, 0.4683], ["C", 0.1667, 0.1667, 0.4683], ["C", 0.3333, 0.5, 0.4683], ["C", 0.5, 0.8333, 0.4683], ["C", 0.5, 0.3333, 0.4683], ["C", 0.6667, 0.6667, 0.4683], ["C", 0.8333, 0.0, 0.4683], ["C", 0.6667, 0.1667, 0.4683], ["C", 0.8333, 0.5, 0.4683], ["C", 0.0, 0.8333, 0.4683], ["C", 0.0, 0.3333, 0.4683], ["Si", 0.1667, 0.6667, 0.4276], ["Si", 0.3333, 0.0, 0.4276], ["Si", 0.1667, 0.1667, 0.4276], ["Si", 0.3333, 0.5, 0.4276], ["Si", 0.5, 0.8333, 0.4276], ["Si", 0.5, 0.3333, 0.4276], ["Si", 0.6667, 0.6667, 0.4276], ["Si", 0.8333, 0.0, 0.4276], ["Si", 0.6667, 0.1667, 0.4276], ["Si", 0.8333, 0.5, 0.4276], ["Si", 0.0, 0.8333, 0.4276], ["Si", 0.0, 0.3333, 0.4276], ["C", 1.0, 0.5, 0.4142], ["C", 0.1667, 0.8333, 0.4142], ["C", 0.0, 0.0, 0.4142], ["C", 0.1667, 0.3333, 0.4142], ["C", 0.3333, 0.6667, 0.4142], ["C", 0.3333, 0.1667, 0.4142], ["C", 0.5, 0.5, 0.4142], ["C", 0.6667, 0.8333, 0.4142], ["C", 0.5, 1.0, 0.4142], ["C", 0.6667, 0.3333, 0.4142], ["C", 0.8333, 0.6667, 0.4142], ["C", 0.8333, 0.1667, 0.4142], ["Si", 1.0, 0.5, 0.3734], ["Si", 0.1667, 0.8333, 0.3734], ["Si", 0.0, 0.0, 0.3734], ["Si", 0.1667, 0.3333, 0.3734], ["Si", 0.3333, 0.6667, 0.3734], ["Si", 0.3333, 0.1667, 0.3734], ["Si", 0.5, 0.5, 0.3734], ["Si", 0.6667, 0.8333, 0.3734], ["Si", 0.5, 1.0, 0.3734], ["Si", 0.6667, 0.3333, 0.3734], ["Si", 0.8333, 0.6667, 0.3734], ["Si", 0.8333, 0.1667, 0.3734], ["C", 0.1667, 0.6667, 0.3598], ["C", 0.3333, 0.0, 0.3598], ["C", 0.1667, 0.1667, 0.3598], ["C", 0.3333, 0.5, 0.3598], ["C", 0.5, 0.8333, 0.3598], ["C", 0.5, 0.3333, 0.3598], ["C", 0.6667, 0.6667, 0.3598], ["C", 0.8333, 0.0, 0.3598], ["C", 0.6667, 0.1667, 0.3598], ["C", 0.8333, 0.5, 0.3598], ["C", 0.0, 0.8333, 0.3598], ["C", 0.0, 0.3333, 0.3598], ["H", 0.1667, 0.6667, 0.3367], ["H", 0.3333, 0.0, 0.3367], ["H", 0.1667, 0.1667, 0.3367], ["H", 0.3333, 0.5, 0.3367], ["H", 0.5, 0.8333, 0.3367], ["H", 0.5, 0.3333, 0.3367], ["H", 0.6667, 0.6667, 0.3367], ["H", 0.8333, 0.0, 0.3367], ["H", 0.6667, 0.1667, 0.3367], ["H", 0.8333, 0.5, 0.3367], ["H", 0.0, 0.8333, 0.3367], ["H", 0.0, 0.3333, 0.3367], ["Si", 0.998, 0.5001, 0.9997], ["Si", 0.1802, 0.8573, 0.9964], ["Si", 0.9981, 0.0015, 0.9967], ["Si", 0.1694, 0.3367, 0.9982], ["Si", 0.3385, 0.6731, 0.0003], ["Si", 0.3408, 0.1764, 0.0033], ["Si", 0.5004, 0.5028, 0.9989], ["Si", 0.6679, 0.8361, 0.0025], ["Si", 0.507, 0.0019, 0.004], ["Si", 0.664, 0.3344, 0.0011], ["Si", 0.8445, 0.6683, 0.9999], ["Si", 0.8353, 0.1737, 0.9989], ["C", 0.169, 0.6764, 0.0093], ["C", 0.3409, 0.0069, 0.0143], ["C", 0.1656, 0.1672, 0.0123], ["C", 0.3347, 0.5049, 0.0127], ["C", 0.501, 0.8333, 0.0161], ["C", 0.5032, 0.3417, 0.0153], ["C", 0.6737, 0.6693, 0.0119], ["C", 0.836, 0.0049, 0.0123], ["C", 0.6698, 0.1703, 0.0145], ["C", 0.8346, 0.5006, 0.0141], ["C", 0.007, 0.8407, 0.0115], ["C", 0.0036, 0.3378, 0.0129], ["Si", 0.1668, 0.6688, 0.0533], ["Si", 0.3338, 0.0004, 0.0549], ["Si", 0.1653, 0.1665, 0.0538], ["Si", 0.3333, 0.5006, 0.0539], ["Si", 0.4999, 0.8327, 0.0558], ["Si", 0.5006, 0.3352, 0.0551], ["Si", 0.668, 0.6665, 0.0539], ["Si", 0.8347, 0.0014, 0.0539], ["Si", 0.6676, 0.1675, 0.0549], ["Si", 0.8334, 0.4999, 0.0546], ["Si", 0.0018, 0.8352, 0.0535], ["Si", 0.0006, 0.3341, 0.0539], ["C", 0.1667, 0.5, 0.0677], ["C", 0.3333, 0.8333, 0.0677], ["C", 0.1667, 1.0, 0.0677], ["C", 0.3333, 0.3333, 0.0677], ["C", 0.5, 0.6667, 0.0677], ["C", 0.5, 0.1667, 0.0677], ["C", 0.6667, 0.5, 0.0677], ["C", 0.8333, 0.8333, 0.0677], ["C", 0.6667, 1.0, 0.0677], ["C", 0.8333, 0.3333, 0.0677], ["C", 0.0, 0.6667, 0.0677], ["C", 0.0, 0.1667, 0.0677], ["Si", 0.1667, 0.5, 0.1085], ["Si", 0.3333, 0.8333, 0.1085], ["Si", 0.1667, 1.0, 0.1085], ["Si", 0.3333, 0.3333, 0.1085], ["Si", 0.5, 0.6667, 0.1085], ["Si", 0.5, 0.1667, 0.1085], ["Si", 0.6667, 0.5, 0.1085], ["Si", 0.8333, 0.8333, 0.1085], ["Si", 0.6667, 1.0, 0.1085], ["Si", 0.8333, 0.3333, 0.1085], ["Si", 0.0, 0.6667, 0.1085], ["Si", 0.0, 0.1667, 0.1085], ["C", 0.1667, 0.6667, 0.1221], ["C", 0.3333, 0.0, 0.1221], ["C", 0.1667, 0.1667, 0.1221], ["C", 0.3333, 0.5, 0.1221], ["C", 0.5, 0.8333, 0.1221], ["C", 0.5, 0.3333, 0.1221], ["C", 0.6667, 0.6667, 0.1221], ["C", 0.8333, 0.0, 0.1221], ["C", 0.6667, 0.1667, 0.1221], ["C", 0.8333, 0.5, 0.1221], ["C", 0.0, 0.8333, 0.1221], ["C", 0.0, 0.3333, 0.1221], ["Si", 0.1667, 0.6667, 0.1627], ["Si", 0.3333, 0.0, 0.1627], ["Si", 0.1667, 0.1667, 0.1627], ["Si", 0.3333, 0.5, 0.1627], ["Si", 0.5, 0.8333, 0.1627], ["Si", 0.5, 0.3333, 0.1627], ["Si", 0.6667, 0.6667, 0.1627], ["Si", 0.8333, 0.0, 0.1627], ["Si", 0.6667, 0.1667, 0.1627], ["Si", 0.8333, 0.5, 0.1627], ["Si", 0.0, 0.8333, 0.1627], ["Si", 0.0, 0.3333, 0.1627], ["C", 1.0, 0.5, 0.1762], ["C", 0.1667, 0.8333, 0.1762], ["C", 0.0, 0.0, 0.1762], ["C", 0.1667, 0.3333, 0.1762], ["C", 0.3333, 0.6667, 0.1762], ["C", 0.3333, 0.1667, 0.1762], ["C", 0.5, 0.5, 0.1762], ["C", 0.6667, 0.8333, 0.1762], ["C", 0.5, 1.0, 0.1762], ["C", 0.6667, 0.3333, 0.1762], ["C", 0.8333, 0.6667, 0.1762], ["C", 0.8333, 0.1667, 0.1762], ["Si", 1.0, 0.5, 0.217], ["Si", 0.1667, 0.8333, 0.217], ["Si", 0.0, 0.0, 0.217], ["Si", 0.1667, 0.3333, 0.217], ["Si", 0.3333, 0.6667, 0.217], ["Si", 0.3333, 0.1667, 0.217], ["Si", 0.5, 0.5, 0.217], ["Si", 0.6667, 0.8333, 0.217], ["Si", 0.5, 1.0, 0.217], ["Si", 0.6667, 0.3333, 0.217], ["Si", 0.8333, 0.6667, 0.217], ["Si", 0.8333, 0.1667, 0.217], ["C", 0.1667, 0.6667, 0.2305], ["C", 0.3333, 0.0, 0.2305], ["C", 0.1667, 0.1667, 0.2305], ["C", 0.3333, 0.5, 0.2305], ["C", 0.5, 0.8333, 0.2305], ["C", 0.5, 0.3333, 0.2305], ["C", 0.6667, 0.6667, 0.2305], ["C", 0.8333, 0.0, 0.2305], ["C", 0.6667, 0.1667, 0.2305], ["C", 0.8333, 0.5, 0.2305], ["C", 0.0, 0.8333, 0.2305], ["C", 0.0, 0.3333, 0.2305], ["H", 0.1667, 0.6667, 0.2536], ["H", 0.3333, 0.0, 0.2536], ["H", 0.1667, 0.1667, 0.2536], ["H", 0.3333, 0.5, 0.2536], ["H", 0.5, 0.8333, 0.2536], ["H", 0.5, 0.3333, 0.2536], ["H", 0.6667, 0.6667, 0.2536], ["H", 0.8333, 0.0, 0.2536], ["H", 0.6667, 0.1667, 0.2536], ["H", 0.8333, 0.5, 0.2536], ["H", 0.0, 0.8333, 0.2536], ["H", 0.0, 0.3333, 0.2536], ["O", 0.1596, 0.3586, 0.6237], ["O", 0.1869, 0.5155, 0.6656], ["O", 0.6351, 0.8032, 0.7671], ["O", 0.731, 0.8452, 0.876], ["O", 0.4984, 0.2233, 0.7877], ["Mg", 0.6953, 0.7835, 0.7253], ["O", 0.9704, 0.0991, 0.763], ["O", 0.5219, 0.0534, 0.7219], ["O", 0.5793, 0.4874, 0.6766], ["O", 0.6036, 0.2879, 0.8547], ["O", 0.2366, 0.1315, 0.924], ["Mg", 0.8686, 0.7861, 0.8555], ["O", 0.9954, 0.9863, 0.6255], ["O", 0.6642, 0.0037, 0.797], ["Mg", 0.0022, 0.4628, 0.8278], ["O", 0.0767, 0.1704, 0.713], ["P", 0.684, 0.1768, 0.6383], ["Mg", 0.2324, 0.8373, 0.7856], ["Mg", 0.1764, 0.0714, 0.8824], ["O", 0.975, 0.4342, 0.8696], ["Mg", 0.2678, 0.1573, 0.7071], ["O", 0.2501, 0.9434, 0.7088], ["O", 0.5054, 0.4757, 0.9073], ["O", 0.3228, 0.0057, 0.8737], ["O", 0.2445, 0.0108, 0.7726], ["O", 0.6514, 0.3258, 0.9667], ["O", 0.8001, 0.4866, 0.9244], ["O", 0.3791, 0.2419, 0.7443], ["Mg", 0.1191, 0.584, 0.8952], ["P", 0.8997, 0.4959, 0.7182], ["O", 0.3131, 0.8926, 0.8252], ["O", 0.7091, 0.5369, 0.7816], ["P", 0.0896, 0.954, 0.648], ["Mg", 0.6546, 0.8739, 0.8412], ["O", 0.4136, 0.8436, 0.7713], ["P", 0.4829, 0.516, 0.6973], ["Mg", 0.8372, 0.965, 0.7891], ["O", 0.7153, 0.1991, 0.9041], ["O", 0.7152, 0.7908, 0.6845], ["Mg", 0.1388, 0.3758, 0.6986], ["O", 0.982, 0.6083, 0.7424], ["O", 0.4655, 0.4685, 0.6253], ["O", 0.1829, 0.0924, 0.6634], ["Mg", 0.6783, 0.6764, 0.8992], ["P", 0.5435, 0.8532, 0.7854], ["O", 0.8798, 0.6602, 0.9648], ["O", 0.4467, 0.6337, 0.6901], ["O", 0.7917, 0.8286, 0.8192], ["O", 0.2159, 0.9226, 0.9613], ["P", 0.5137, 0.8449, 0.9528], ["Mg", 0.6266, 0.3881, 0.8139], ["Mg", 0.3232, 0.4233, 0.9308], ["Mg", 0.2768, 0.6723, 0.8256], ["Mg", 0.5906, 0.4019, 0.7496], ["O", 0.3324, 0.3711, 0.6954], ["Mg", 0.6318, 0.6437, 0.8027], ["O", 0.8296, 0.1851, 0.9644], ["O", 0.1606, 0.4304, 0.9106], ["O", 0.8215, 0.6478, 0.6258], ["Mg", 0.5599, 0.8162, 0.6678], ["O", 0.927, 0.9024, 0.7281], ["O", 0.4303, 0.9075, 0.677], ["Mg", 0.6572, 0.1753, 0.943], ["O", 0.3703, 0.7087, 0.9638], ["O", 0.2148, 0.2451, 0.8628], ["Mg", 0.7241, 0.1822, 0.7134], ["O", 0.5179, 0.9818, 0.968], ["O", 0.9901, 0.9894, 0.961], ["O", 0.546, 0.0404, 0.6254], ["Mg", 0.2928, 0.3538, 0.826], ["Mg", 0.1239, 0.3603, 0.8701], ["Mg", 0.6003, 0.4359, 0.9394], ["O", 0.6339, 0.8284, 0.6275], ["O", 0.7457, 0.3771, 0.7286], ["Mg", 0.778, 0.664, 0.666], ["O", 0.9739, 0.4872, 0.9637], ["P", 0.9188, 0.9392, 0.9284], ["O", 0.5326, 0.8665, 0.9216], ["O", 0.7071, 0.184, 0.6694], ["O", 0.0622, 0.6739, 0.9258], ["Mg", 0.8994, 0.5437, 0.7825], ["O", 0.971, 0.4051, 0.7097], ["O", 0.4912, 0.4954, 0.9644], ["O", 0.222, 0.7334, 0.8658], ["O", 0.3627, 0.1887, 0.9685], ["O", 0.3701, 0.1732, 0.6233], ["O", 0.6398, 0.8374, 0.9675], ["P", 0.3427, 0.1739, 0.7753], ["O", 0.5079, 0.4782, 0.8279], ["P", 0.9466, 0.0588, 0.7312], ["O", 0.818, 0.1779, 0.6234], ["Mg", 0.4331, 0.305, 0.6549], ["O", 0.0869, 0.871, 0.8511], ["Mg", 0.001, 0.2745, 0.9363], ["O", 0.4406, 0.0862, 0.9285], ["O", 0.0303, 0.5037, 0.6244], ["Mg", 0.6682, 0.1671, 0.8241], ["P", 0.2327, 0.8749, 0.8537], ["O", 0.7551, 0.5855, 0.8714], ["O", 0.8995, 0.0699, 0.9195], ["O", 0.5579, 0.5504, 0.7274], ["O", 0.8925, 0.5916, 0.6941], ["Mg", 0.7238, 0.0153, 0.8932], ["Mg", 0.0364, 0.8036, 0.7094], ["O", 0.8109, 0.3641, 0.8092], ["P", 0.4121, 0.0107, 0.6974], ["O", 0.0106, 0.9214, 0.9058], ["Mg", 0.7858, 0.4029, 0.8805], ["O", 0.6336, 0.0314, 0.8559], ["O", 0.7823, 0.7956, 0.9324], ["P", 0.9304, 0.5803, 0.9431], ["O", 0.4362, 0.1566, 0.6838], ["O", 0.9941, 0.8347, 0.6683], ["O", 0.1608, 0.8831, 0.6268], ["O", 0.4923, 0.7477, 0.8125], ["O", 0.2699, 0.2402, 0.7927], ["O", 0.1683, 0.3364, 0.9636], ["Mg", 0.5408, 0.4313, 0.8666], ["O", 0.6789, 0.3112, 0.6251], ["Mg", 0.5354, 0.1142, 0.8797], ["P", 0.3096, 0.0751, 0.9434], ["P", 0.1784, 0.5107, 0.6339], ["O", 0.8043, 0.0494, 0.7209], ["O", 0.0953, 0.6408, 0.802], ["O", 0.1918, 0.4658, 0.8328]]}, "structure_after_r2scan": {"lattice_angstrom": [[9.228, 5.328, 0.0], [-9.228, 5.328, 0.0], [0.0, 0.0, 46.421]], "sites_fractional": [["Si", 0.0001, 0.4992, 0.5898], ["Si", 0.1612, 0.8406, 0.592], ["Si", 0.9961, 0.9953, 0.5899], ["Si", 0.1663, 0.3315, 0.5887], ["Si", 0.3243, 0.6566, 0.5904], ["Si", 0.3363, 0.1671, 0.5904], ["Si", 0.4986, 0.4945, 0.5925], ["Si", 0.6605, 0.8273, 0.5931], ["Si", 0.5014, 0.0008, 0.5893], ["Si", 0.6645, 0.3293, 0.5888], ["Si", 0.8273, 0.6604, 0.5914], ["Si", 0.8322, 0.166, 0.5874], ["C", 0.1638, 0.6705, 0.5782], ["C", 0.3325, 0.9973, 0.5773], ["C", 0.1645, 0.1639, 0.5774], ["C", 0.3327, 0.4972, 0.5763], ["C", 0.4941, 0.8288, 0.5785], ["C", 0.5016, 0.3326, 0.5761], ["C", 0.6631, 0.6643, 0.5777], ["C", 0.8298, 0.9968, 0.5778], ["C", 0.6653, 0.1647, 0.5749], ["C", 0.8325, 0.4953, 0.5772], ["C", 0.9952, 0.8301, 0.5767], ["C", 0.9995, 0.3326, 0.5759], ["Si", 0.1666, 0.6685, 0.5366], ["Si", 0.333, 0.9989, 0.5364], ["Si", 0.1664, 0.1663, 0.5363], ["Si", 0.3342, 0.5002, 0.5361], ["Si", 0.498, 0.8314, 0.5367], ["Si", 0.5008, 0.3338, 0.5361], ["Si", 0.6658, 0.6663, 0.5371], ["Si", 0.8326, 0.9984, 0.5365], ["Si", 0.6659, 0.1665, 0.5351], ["Si", 0.8331, 0.499, 0.5362], ["Si", 0.9991, 0.8326, 0.5363], ["Si", 0.9999, 0.3333, 0.5355], ["C", 0.1667, 0.5, 0.5227], ["C", 0.3333, 0.8333, 0.5227], ["C", 0.1667, 1.0, 0.5227], ["C", 0.3333, 0.3333, 0.5227], ["C", 0.5, 0.6667, 0.5227], ["C", 0.5, 0.1667, 0.5227], ["C", 0.6667, 0.5, 0.5227], ["C", 0.8333, 0.8333, 0.5227], ["C", 0.6667, 1.0, 0.5227], ["C", 0.8333, 0.3333, 0.5227], ["C", 0.0, 0.6667, 0.5227], ["C", 0.0, 0.1667, 0.5227], ["Si", 0.1667, 0.5, 0.4819], ["Si", 0.3333, 0.8333, 0.4819], ["Si", 0.1667, 1.0, 0.4819], ["Si", 0.3333, 0.3333, 0.4819], ["Si", 0.5, 0.6667, 0.4819], ["Si", 0.5, 0.1667, 0.4819], ["Si", 0.6667, 0.5, 0.4819], ["Si", 0.8333, 0.8333, 0.4819], ["Si", 0.6667, 1.0, 0.4819], ["Si", 0.8333, 0.3333, 0.4819], ["Si", 0.0, 0.6667, 0.4819], ["Si", 0.0, 0.1667, 0.4819], ["C", 0.1667, 0.6667, 0.4683], ["C", 0.3333, 0.0, 0.4683], ["C", 0.1667, 0.1667, 0.4683], ["C", 0.3333, 0.5, 0.4683], ["C", 0.5, 0.8333, 0.4683], ["C", 0.5, 0.3333, 0.4683], ["C", 0.6667, 0.6667, 0.4683], ["C", 0.8333, 0.0, 0.4683], ["C", 0.6667, 0.1667, 0.4683], ["C", 0.8333, 0.5, 0.4683], ["C", 0.0, 0.8333, 0.4683], ["C", 0.0, 0.3333, 0.4683], ["Si", 0.1667, 0.6667, 0.4276], ["Si", 0.3333, 0.0, 0.4276], ["Si", 0.1667, 0.1667, 0.4276], ["Si", 0.3333, 0.5, 0.4276], ["Si", 0.5, 0.8333, 0.4276], ["Si", 0.5, 0.3333, 0.4276], ["Si", 0.6667, 0.6667, 0.4276], ["Si", 0.8333, 0.0, 0.4276], ["Si", 0.6667, 0.1667, 0.4276], ["Si", 0.8333, 0.5, 0.4276], ["Si", 0.0, 0.8333, 0.4276], ["Si", 0.0, 0.3333, 0.4276], ["C", 1.0, 0.5, 0.4142], ["C", 0.1667, 0.8333, 0.4142], ["C", 0.0, 0.0, 0.4142], ["C", 0.1667, 0.3333, 0.4142], ["C", 0.3333, 0.6667, 0.4142], ["C", 0.3333, 0.1667, 0.4142], ["C", 0.5, 0.5, 0.4142], ["C", 0.6667, 0.8333, 0.4142], ["C", 0.5, 1.0, 0.4142], ["C", 0.6667, 0.3333, 0.4142], ["C", 0.8333, 0.6667, 0.4142], ["C", 0.8333, 0.1667, 0.4142], ["Si", 1.0, 0.5, 0.3734], ["Si", 0.1667, 0.8333, 0.3734], ["Si", 0.0, 0.0, 0.3734], ["Si", 0.1667, 0.3333, 0.3734], ["Si", 0.3333, 0.6667, 0.3734], ["Si", 0.3333, 0.1667, 0.3734], ["Si", 0.5, 0.5, 0.3734], ["Si", 0.6667, 0.8333, 0.3734], ["Si", 0.5, 1.0, 0.3734], ["Si", 0.6667, 0.3333, 0.3734], ["Si", 0.8333, 0.6667, 0.3734], ["Si", 0.8333, 0.1667, 0.3734], ["C", 0.1667, 0.6667, 0.3598], ["C", 0.3333, 0.0, 0.3598], ["C", 0.1667, 0.1667, 0.3598], ["C", 0.3333, 0.5, 0.3598], ["C", 0.5, 0.8333, 0.3598], ["C", 0.5, 0.3333, 0.3598], ["C", 0.6667, 0.6667, 0.3598], ["C", 0.8333, 0.0, 0.3598], ["C", 0.6667, 0.1667, 0.3598], ["C", 0.8333, 0.5, 0.3598], ["C", 0.0, 0.8333, 0.3598], ["C", 0.0, 0.3333, 0.3598], ["H", 0.1667, 0.6667, 0.3367], ["H", 0.3333, 0.0, 0.3367], ["H", 0.1667, 0.1667, 0.3367], ["H", 0.3333, 0.5, 0.3367], ["H", 0.5, 0.8333, 0.3367], ["H", 0.5, 0.3333, 0.3367], ["H", 0.6667, 0.6667, 0.3367], ["H", 0.8333, 0.0, 0.3367], ["H", 0.6667, 0.1667, 0.3367], ["H", 0.8333, 0.5, 0.3367], ["H", 0.0, 0.8333, 0.3367], ["H", 0.0, 0.3333, 0.3367], ["Si", 0.9966, 0.497, 0.9997], ["Si", 0.1775, 0.8533, 0.9967], ["Si", 0.9955, 0.997, 0.9971], ["Si", 0.1676, 0.3333, 0.9983], ["Si", 0.3367, 0.6702, 0.0004], ["Si", 0.339, 0.1731, 0.0029], ["Si", 0.4989, 0.4998, 0.999], ["Si", 0.6666, 0.8338, 0.0023], ["Si", 0.5051, 0.9992, 0.0037], ["Si", 0.6625, 0.3306, 0.0012], ["Si", 0.8434, 0.6654, 0.9997], ["Si", 0.8339, 0.1705, 0.9989], ["C", 0.1675, 0.6734, 0.0096], ["C", 0.3393, 0.0042, 0.0143], ["C", 0.1645, 0.1642, 0.0124], ["C", 0.3333, 0.5023, 0.0128], ["C", 0.4998, 0.8312, 0.0161], ["C", 0.5015, 0.3383, 0.0153], ["C", 0.6726, 0.6673, 0.0118], ["C", 0.8345, 0.0022, 0.0126], ["C", 0.6685, 0.1672, 0.0146], ["C", 0.8331, 0.4979, 0.0142], ["C", 0.005, 0.8374, 0.0119], ["C", 0.0024, 0.3351, 0.0131], ["Si", 0.1665, 0.6683, 0.0531], ["Si", 0.3337, 0.0001, 0.0547], ["Si", 0.1651, 0.1658, 0.0536], ["Si", 0.333, 0.5001, 0.0537], ["Si", 0.4997, 0.8325, 0.0556], ["Si", 0.5003, 0.3347, 0.0549], ["Si", 0.668, 0.6661, 0.0536], ["Si", 0.8343, 0.0009, 0.0538], ["Si", 0.6673, 0.167, 0.0547], ["Si", 0.8329, 0.4993, 0.0544], ["Si", 0.0014, 0.8345, 0.0534], ["Si", 0.0003, 0.3335, 0.0537], ["C", 0.1667, 0.5, 0.0677], ["C", 0.3333, 0.8333, 0.0677], ["C", 0.1667, 1.0, 0.0677], ["C", 0.3333, 0.3333, 0.0677], ["C", 0.5, 0.6667, 0.0677], ["C", 0.5, 0.1667, 0.0677], ["C", 0.6667, 0.5, 0.0677], ["C", 0.8333, 0.8333, 0.0677], ["C", 0.6667, 1.0, 0.0677], ["C", 0.8333, 0.3333, 0.0677], ["C", 0.0, 0.6667, 0.0677], ["C", 0.0, 0.1667, 0.0677], ["Si", 0.1667, 0.5, 0.1085], ["Si", 0.3333, 0.8333, 0.1085], ["Si", 0.1667, 1.0, 0.1085], ["Si", 0.3333, 0.3333, 0.1085], ["Si", 0.5, 0.6667, 0.1085], ["Si", 0.5, 0.1667, 0.1085], ["Si", 0.6667, 0.5, 0.1085], ["Si", 0.8333, 0.8333, 0.1085], ["Si", 0.6667, 1.0, 0.1085], ["Si", 0.8333, 0.3333, 0.1085], ["Si", 0.0, 0.6667, 0.1085], ["Si", 0.0, 0.1667, 0.1085], ["C", 0.1667, 0.6667, 0.1221], ["C", 0.3333, 0.0, 0.1221], ["C", 0.1667, 0.1667, 0.1221], ["C", 0.3333, 0.5, 0.1221], ["C", 0.5, 0.8333, 0.1221], ["C", 0.5, 0.3333, 0.1221], ["C", 0.6667, 0.6667, 0.1221], ["C", 0.8333, 0.0, 0.1221], ["C", 0.6667, 0.1667, 0.1221], ["C", 0.8333, 0.5, 0.1221], ["C", 0.0, 0.8333, 0.1221], ["C", 0.0, 0.3333, 0.1221], ["Si", 0.1667, 0.6667, 0.1627], ["Si", 0.3333, 0.0, 0.1627], ["Si", 0.1667, 0.1667, 0.1627], ["Si", 0.3333, 0.5, 0.1627], ["Si", 0.5, 0.8333, 0.1627], ["Si", 0.5, 0.3333, 0.1627], ["Si", 0.6667, 0.6667, 0.1627], ["Si", 0.8333, 0.0, 0.1627], ["Si", 0.6667, 0.1667, 0.1627], ["Si", 0.8333, 0.5, 0.1627], ["Si", 0.0, 0.8333, 0.1627], ["Si", 0.0, 0.3333, 0.1627], ["C", 1.0, 0.5, 0.1762], ["C", 0.1667, 0.8333, 0.1762], ["C", 0.0, 0.0, 0.1762], ["C", 0.1667, 0.3333, 0.1762], ["C", 0.3333, 0.6667, 0.1762], ["C", 0.3333, 0.1667, 0.1762], ["C", 0.5, 0.5, 0.1762], ["C", 0.6667, 0.8333, 0.1762], ["C", 0.5, 1.0, 0.1762], ["C", 0.6667, 0.3333, 0.1762], ["C", 0.8333, 0.6667, 0.1762], ["C", 0.8333, 0.1667, 0.1762], ["Si", 1.0, 0.5, 0.217], ["Si", 0.1667, 0.8333, 0.217], ["Si", 0.0, 0.0, 0.217], ["Si", 0.1667, 0.3333, 0.217], ["Si", 0.3333, 0.6667, 0.217], ["Si", 0.3333, 0.1667, 0.217], ["Si", 0.5, 0.5, 0.217], ["Si", 0.6667, 0.8333, 0.217], ["Si", 0.5, 1.0, 0.217], ["Si", 0.6667, 0.3333, 0.217], ["Si", 0.8333, 0.6667, 0.217], ["Si", 0.8333, 0.1667, 0.217], ["C", 0.1667, 0.6667, 0.2305], ["C", 0.3333, 0.0, 0.2305], ["C", 0.1667, 0.1667, 0.2305], ["C", 0.3333, 0.5, 0.2305], ["C", 0.5, 0.8333, 0.2305], ["C", 0.5, 0.3333, 0.2305], ["C", 0.6667, 0.6667, 0.2305], ["C", 0.8333, 0.0, 0.2305], ["C", 0.6667, 0.1667, 0.2305], ["C", 0.8333, 0.5, 0.2305], ["C", 0.0, 0.8333, 0.2305], ["C", 0.0, 0.3333, 0.2305], ["H", 0.1667, 0.6667, 0.2536], ["H", 0.3333, 0.0, 0.2536], ["H", 0.1667, 0.1667, 0.2536], ["H", 0.3333, 0.5, 0.2536], ["H", 0.5, 0.8333, 0.2536], ["H", 0.5, 0.3333, 0.2536], ["H", 0.6667, 0.6667, 0.2536], ["H", 0.8333, 0.0, 0.2536], ["H", 0.6667, 0.1667, 0.2536], ["H", 0.8333, 0.5, 0.2536], ["H", 0.0, 0.8333, 0.2536], ["H", 0.0, 0.3333, 0.2536], ["O", 0.164, 0.3584, 0.6243], ["O", 0.1969, 0.5123, 0.6667], ["O", 0.6162, 0.7743, 0.7668], ["O", 0.727, 0.8279, 0.8758], ["O", 0.4865, 0.1857, 0.7899], ["Mg", 0.6896, 0.7762, 0.7277], ["O", 0.9521, 0.068, 0.7624], ["O", 0.5179, 0.0314, 0.7202], ["O", 0.5939, 0.4624, 0.6779], ["O", 0.5848, 0.2636, 0.8554], ["O", 0.2286, 0.1226, 0.9241], ["Mg", 0.8567, 0.7597, 0.8535], ["O", 0.9933, 0.983, 0.6257], ["O", 0.6373, 0.9737, 0.7954], ["Mg", 0.9839, 0.4265, 0.828], ["O", 0.075, 0.1569, 0.7142], ["P", 0.6816, 0.1689, 0.6376], ["Mg", 0.2128, 0.806, 0.7858], ["Mg", 0.1669, 0.0479, 0.8828], ["O", 0.9636, 0.4089, 0.8698], ["Mg", 0.2653, 0.1429, 0.7066], ["O", 0.2467, 0.9313, 0.7086], ["O", 0.4997, 0.4619, 0.9075], ["O", 0.3095, 0.9779, 0.8738], ["O", 0.2361, 0.9834, 0.7711], ["O", 0.6469, 0.3169, 0.9669], ["O", 0.7947, 0.4777, 0.9249], ["O", 0.3815, 0.2198, 0.7448], ["Mg", 0.1071, 0.5616, 0.8949], ["P", 0.8957, 0.4744, 0.7185], ["O", 0.2991, 0.8683, 0.8246], ["O", 0.6941, 0.5088, 0.7821], ["P", 0.0777, 0.9399, 0.6479], ["Mg", 0.6343, 0.8447, 0.8421], ["O", 0.3881, 0.802, 0.7701], ["P", 0.4967, 0.4926, 0.6971], ["Mg", 0.8163, 0.9454, 0.79], ["O", 0.7066, 0.1806, 0.9036], ["O", 0.6505, 0.7529, 0.6859], ["Mg", 0.129, 0.3569, 0.6969], ["O", 0.9711, 0.5749, 0.7441], ["O", 0.4852, 0.4704, 0.6263], ["O", 0.1687, 0.0686, 0.6662], ["Mg", 0.6783, 0.6592, 0.8989], ["P", 0.5201, 0.8203, 0.7849], ["O", 0.8836, 0.6576, 0.9649], ["O", 0.498, 0.635, 0.6841], ["O", 0.7722, 0.8029, 0.8185], ["O", 0.2118, 0.9176, 0.9616], ["P", 0.5101, 0.8399, 0.9527], ["Mg", 0.612, 0.3634, 0.8156], ["Mg", 0.3182, 0.4104, 0.9306], ["Mg", 0.258, 0.6398, 0.8256], ["Mg", 0.587, 0.3775, 0.7504], ["O", 0.3388, 0.375, 0.6959], ["Mg", 0.6142, 0.616, 0.8028], ["O", 0.8275, 0.1792, 0.9644], ["O", 0.1533, 0.4116, 0.9103], ["O", 0.8246, 0.6387, 0.6248], ["Mg", 0.5441, 0.8314, 0.6605], ["O", 0.9162, 0.8807, 0.7253], ["O", 0.4132, 0.8905, 0.6753], ["Mg", 0.6551, 0.1689, 0.9427], ["O", 0.3675, 0.705, 0.9641], ["O", 0.202, 0.2189, 0.8629], ["Mg", 0.7204, 0.1654, 0.7121], ["O", 0.5153, 0.9778, 0.9677], ["O", 0.9791, 0.9772, 0.9617], ["O", 0.5447, 0.0309, 0.6253], ["Mg", 0.2796, 0.324, 0.826], ["Mg", 0.1139, 0.3356, 0.8704], ["Mg", 0.595, 0.4265, 0.9399], ["O", 0.644, 0.8291, 0.627], ["O", 0.7365, 0.3585, 0.7265], ["Mg", 0.7908, 0.6263, 0.664], ["O", 0.9708, 0.4812, 0.964], ["P", 0.9107, 0.9232, 0.9288], ["O", 0.5267, 0.8582, 0.9213], ["O", 0.6997, 0.1663, 0.669], ["O", 0.0588, 0.6614, 0.9251], ["Mg", 0.8838, 0.513, 0.784], ["O", 0.9611, 0.3788, 0.7095], ["O", 0.4885, 0.4897, 0.9646], ["O", 0.2126, 0.7081, 0.8654], ["O", 0.3605, 0.1831, 0.9681], ["O", 0.3459, 0.162, 0.6237], ["O", 0.6372, 0.8348, 0.9674], ["P", 0.3366, 0.1449, 0.7756], ["O", 0.4929, 0.4536, 0.8282], ["P", 0.9401, 0.0386, 0.7303], ["O", 0.8185, 0.1793, 0.6232], ["Mg", 0.4637, 0.2997, 0.6504], ["O", 0.0734, 0.8428, 0.8513], ["Mg", 0.9972, 0.2579, 0.9363], ["O", 0.4345, 0.0791, 0.9281], ["O", 0.0345, 0.501, 0.6255], ["Mg", 0.6283, 0.13, 0.8218], ["P", 0.2203, 0.8488, 0.8535], ["O", 0.745, 0.5627, 0.8704], ["O", 0.8924, 0.0533, 0.9193], ["O", 0.5656, 0.5418, 0.7268], ["O", 0.902, 0.579, 0.6945], ["Mg", 0.7172, 0.9996, 0.8925], ["Mg", 0.0373, 0.7941, 0.7075], ["O", 0.7913, 0.3319, 0.8096], ["P", 0.4057, 0.997, 0.6966], ["O", 0.0067, 0.9029, 0.9079], ["Mg", 0.7729, 0.3784, 0.8795], ["O", 0.6164, 0.0064, 0.8553], ["O", 0.773, 0.7803, 0.9326], ["P", 0.9276, 0.5724, 0.9429], ["O", 0.4337, 0.1451, 0.6835], ["O", 0.9719, 0.8197, 0.668], ["O", 0.15, 0.869, 0.6278], ["O", 0.4737, 0.7185, 0.8122], ["O", 0.2641, 0.2133, 0.7922], ["O", 0.1647, 0.3292, 0.9638], ["Mg", 0.529, 0.4112, 0.8671], ["O", 0.6653, 0.3007, 0.6262], ["Mg", 0.5223, 0.0917, 0.8801], ["P", 0.3042, 0.068, 0.9433], ["P", 0.1849, 0.511, 0.6345], ["O", 0.7973, 0.0261, 0.719], ["O", 0.0774, 0.6102, 0.8029], ["O", 0.1754, 0.4333, 0.8321]]}, "definitions": "The barrier for holes is the channel's valence edge less the insulator's, and that for electrons is the insulator's conduction edge less the channel's. By our own rule, the glass's valence edge passes over one filled level for every 20 anions, which in oxides usually puts it 0.2 to 0.7 eV under the highest, and with nitrogen can put it further. Its conduction edge passes over up to as many empty levels that are spread over fewer than ten atoms.", "run_times": ["r²SCAN and HSE06 on the channel's crystal (8 atoms): 8 s on 16 vCPUs (Intel Xeon).", "melt, quench and vibrations of the glass with PET-MAD, 6 runs (115 atoms): 2,301 to 2,423 s each on 4 vCPUs (AMD EPYC).", "r²SCAN relaxation of the glass in the DFT code, 6 runs (115 atoms): 158 to 1,501 s each on 16 vCPUs (Intel Xeon).", "levels of the glass in the DFT code, once with HSE06 and twice with dielectric-dependent PBE0, 6 runs (115 atoms): 297 to 558 s each on 16 vCPUs (Intel Xeon).", "melt and quench of the insulator on the channel with PET-MAD, 10 runs (293 atoms): 1,049 to 2,236 s each on 16 vCPUs (AMD EPYC).", "r²SCAN relaxation of the stack in the DFT code, 10 runs (389 atoms): 240 to 535 s each on 16 vCPUs (Intel Xeon)."]}